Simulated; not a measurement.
{"formula": "VNi6Sn", "space_group": "P4/mmm", "property": "orbital make-up of the electronic states", "method": {"name": "r²SCAN, with Löwdin's projections of the states", "program": "our DFT code", "known_error": "In our tests on 61 crystals, our DFT code and VASP agreed within 0.05 eV on a centre and 1 point on a share nine times in ten, but another choice of orbitals often changes a share by 10 to 60% of itself, and typically moves a centre by 0.1 eV, or by 0.3 for an early metal's d and 0.7 for a metal's p."}, "notes": ["Our DFT code projects the states on free atoms' orbitals, made orthogonal by Löwdin's method, and our own script averages over energy, so counts and shares are approximate.", "A shell's centre is the mean energy of the middle 80% of its filled states, over all its element's atoms, and its marks are the means around their 10% and 90% points. Its count includes its share of the bonds, so a formally empty shell has one too.", "Energies are from the Fermi level, and states are counted down to −12 eV, or −17 for V 3d, Sn 5s and Sn 5p. A shell may have gaps between its marks, so its centre is a mean and needn't be a level. Weight in a distant band can pull a mark far out, and the centre too.", "Densities of states are of both spins, and are converged to about 5%, except beside narrow peaks and in dips. Those at the Fermi level are averaged over about 0.1 eV, so beside a steep edge they take in its tail.", "The rest of the states lies in shells that aren't named, such as most elements' outer s, or in no orbital, as between the atoms. Most metals' empty p shells aren't projected on, so their neighbours' counts and shares take in part of that weight.", "These states are calculated without spin–orbit coupling, which would split Sn 5p."], "structure": {"cell": {"a": 3.614, "c": 7.172}, "sites": [["V", "1a", 0, 0, 0], ["Ni", "1c", 0.5, 0.5, 0], ["Ni", "1d", 0.5, 0.5, 0.5], ["Ni", "4i", 0, 0.5, 0.2316], ["Sn", "1b", 0, 0, 0.5]], "relaxed_in": "r²SCAN", "starting_structure": "a calculated one from the Alexandria database"}, "values": {"filled_shells": {"V 3d": {"electrons_per_atom": 3.9, "centre_eV": -3.0, "lower_mark_eV": -4.8, "upper_mark_eV": -1.0}, "Ni 3d": {"electrons_per_atom": 8.9, "centre_eV": -2.32, "lower_mark_eV": -4.1, "upper_mark_eV": -0.9}, "Sn 5s": {"electrons_per_atom": 1.4, "centre_eV": -8.92, "lower_mark_eV": -11.1, "upper_mark_eV": -3.6}, "Sn 5p": {"electrons_per_atom": 3.1, "centre_eV": -4.79, "lower_mark_eV": -7.5, "upper_mark_eV": -1.7}}, "states_at_the_fermi_level_per_eV_per_atom": 0.6, "mean_states_per_eV_per_atom_in_ranges_from_the_fermi_level": {"−1.5 to 0 eV": 1.26, "−0.3 to 0 eV": 0.36, "0 to 0.3 eV": 0.93, "0 to 1.5 eV": 0.87}, "shares_at_the_fermi_level_percent": {"Ni 3d": 60, "V 3d": 25, "Sn 5p": 11, "the rest": 5}, "states_at_the_fermi_level_per_eV_per_atom_of_its_element": {"V 3d": 1.19, "Ni 3d": 0.48, "Sn 5s": 0.01, "Sn 5p": 0.51}}, "ground_state": {"method": "r²SCAN", "program": "our DFT code", "energy_above_hull_meV_per_atom": 12, "magnetic_order": "none"}, "notes_on_the_results": {"notes": ["Within 1.5 eV of the Fermi level the density of states, per eV and atom and averaged over about 0.1 eV, is highest (2.98) at the lower end of that range. Within 1.5 eV of the Fermi level it is lowest (0.29) at −0.25 eV."]}, "run_times": {"this_property": ["Our DFT code, r²SCAN single point with density of states (8 atoms, 500 k-points, 2,916-point k-mesh for the density of states): 50 s on 4 vCPUs (AMD EPYC)."]}}